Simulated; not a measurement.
{"series": "Co(acac)3* → Co(CH3C(O)CHC(CH2)O)(acac)2* + H* (acac is acetylacetonate, C5H7O2) on CoSi₂(111)", "what_changes": "the layer that covers the face", "about": "These values are gathered from the members' own records, and the series may have further members that aren't given here. A pair of members is compared in the methods that have both. The methods disagree on it if two put it in opposite orders, each by more than any stated margin, and it's otherwise too close to tell if one is within that margin. Signs are counted likewise. A percentage is null where the mean size is within the margin. Agreement between methods doesn't show that they're right.", "quantities": [{"quantity": "the top above the free molecule, in eV", "methods_and_checks": ["Plane-wave PAW DFT. rev-vdW-DF2 made the structures and vibrations, from starts that learned potentials proposed, and r²SCAN+rVV10, optB88-vdW and RPBE are single points on those structures. optB88-vdW is close kin to rev-vdW-DF2, so their agreement shows little. RPBE has no dispersion, so it binds large fragments too weakly, to the slab and to each other. A star marks what is adsorbed. Energies are electronic, with no zero-point energy unless they say so. PET-MAD ran with D3 dispersion. A covered cell keeps its whole layer, and no barrier to getting through that is counted. Against 15 barriers of small molecules on Ru, Rh, Ir and NiAl, derived from measurements (three are those of functionals that match molecular beams, one of them RPBE), the mean absolute error was 0.41 eV (46% of the mean size) in rev-vdW-DF2, 0.50 (55%) in r²SCAN+rVV10, 0.35 (39%) in optB88-vdW and 0.16 (18%) in RPBE. On average rev-vdW-DF2 put the 7 from the gas 0.56 eV (77%) too low, the 5 splittings on the surface 0.29 eV (31%) too low and the 3 recombinations 0.28 eV (22%) too high. In rev-vdW-DF2, 29 differences between them of over 0.2 eV (0.87 on average) were 58% off, and 86% had the right sign. So rev-vdW-DF2 missed our pass mark (0.2 eV and 25%, with differences under 50% off and 85% right in sign). RPBE met it. Trends between faces are barely tested. No measured case had a halogen, a precursor or a large ligand, or was on Mo or a silicide. That check is of clean faces. Among spectators only two values were checked, water's binding among O on Ru and CO's barrier to burning among O on Rh (with 0.44 of a layer, against the measured 0.5), and the mean absolute error was 0.18 eV (20% of the mean size) in rev-vdW-DF2, 0.33 (37%) in r²SCAN+rVV10, 0.18 (21%) in optB88-vdW and 0.27 (30%) in RPBE. These are too few for a pass."], "members": [{"member": "none", "rev-vdW-DF2": 0.01, "r²SCAN+rVV10": -0.4, "optB88-vdW": -0.03, "RPBE": 2.49}, {"member": "N(CH3)2*, 3 in the cell, or 2.0 a nm²", "rev-vdW-DF2": 0.41, "r²SCAN+rVV10": 0.31, "optB88-vdW": 0.15, "RPBE": 3.38}, {"member": "acac*, 3 in the cell, or 2.0 a nm² (acac is acetylacetonate, C5H7O2)", "rev-vdW-DF2": 0.38, "r²SCAN+rVV10": 0.24, "optB88-vdW": 0.03, "RPBE": 2.56}, {"member": "CH3*, 6 in the cell, or 4.0 a nm²", "rev-vdW-DF2": 0.53, "r²SCAN+rVV10": 0.19, "optB88-vdW": 0.38, "RPBE": 2.55}, {"member": "I*, 6 in the cell, or 4.0 a nm²", "rev-vdW-DF2": 0.6, "r²SCAN+rVV10": 0.49, "optB88-vdW": 0.35, "RPBE": 2.47}, {"member": "Cl*, 8 in the cell, or 5.4 a nm²", "note": "Its own record lists doubts.", "rev-vdW-DF2": -0.12, "r²SCAN+rVV10": -0.17, "optB88-vdW": -0.42, "RPBE": 3.09}, {"member": "Co*, 9 in the cell, or 6.1 a nm²", "note": "Its own record lists doubts.", "rev-vdW-DF2": -1.73, "r²SCAN+rVV10": -1.99, "optB88-vdW": -1.69, "RPBE": 1.47}, {"member": "H*, 9 in the cell, or 6.1 a nm²", "note": "Its own record lists doubts.", "rev-vdW-DF2": 0.28, "r²SCAN+rVV10": -0.05, "optB88-vdW": -0.02, "RPBE": 2.64}, {"member": "Si*, 24 in the cell, or 16.1 a nm²", "rev-vdW-DF2": 0.33, "r²SCAN+rVV10": 0.0, "optB88-vdW": 0.1, "RPBE": 3.36}], "agreement": {"margin": 0.05, "all methods but RPBE": {"on_each_member's_sign": {"agree": 5, "disagree": 0, "too_close_to_tell": 4}, "on_each_pair's_order": {"agree": 26, "disagree": 3, "too_close_to_tell": 7}}, "all methods": {"on_each_member's_sign": {"agree": 3, "disagree": 3, "too_close_to_tell": 3}, "on_each_pair's_order": {"agree": 15, "disagree": 15, "too_close_to_tell": 6}}, "r²SCAN+rVV10 against rev-vdW-DF2": {"on_each_member's_sign": {"agree": 6, "disagree": 0, "too_close_to_tell": 3}, "on_each_pair's_order": {"agree": 30, "disagree": 2, "too_close_to_tell": 4}, "mean_difference": -0.23, "mean_absolute_difference_as_percent_of_the_mean_size": 47.2, "mean_absolute_difference_in_changes_between_members_as_percent_of_their_mean_size": 22.9}, "optB88-vdW against rev-vdW-DF2": {"on_each_member's_sign": {"agree": 6, "disagree": 0, "too_close_to_tell": 3}, "on_each_pair's_order": {"agree": 29, "disagree": 0, "too_close_to_tell": 7}, "mean_difference": -0.204, "mean_absolute_difference_as_percent_of_the_mean_size": 43.7, "mean_absolute_difference_in_changes_between_members_as_percent_of_their_mean_size": 21.9}, "RPBE against rev-vdW-DF2": {"on_each_member's_sign": {"agree": 6, "disagree": 2, "too_close_to_tell": 1}, "on_each_pair's_order": {"agree": 16, "disagree": 14, "too_close_to_tell": 6}, "mean_difference": 2.59, "mean_absolute_difference_as_percent_of_the_mean_size": 531.2, "mean_absolute_difference_in_changes_between_members_as_percent_of_their_mean_size": 92.1}}}]}